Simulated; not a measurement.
{"formula": "C12H16Br4CuN2", "space_group": "P-1", "property": "effective masses", "method": {"name": "r²SCAN+rVV10 without spin–orbit coupling or phonons, as the bare bands' conductivity masses, averaged over each edge's carriers at 300 K", "program": "The DFT code and BoltzTraP2 26.3.1"}, "notes": ["A carrier's mass is the harmonic mean over directions.", "The distance to the next band is the least at one k-point, among the states within 0.1 eV of the edge.", "The moments are held in their order, which a real crystal may have lost at 300 K. Another order, even of nearly the same energy, can halve or double a heavy mass.", "Values are capped at 50 mₑ. A heavier mass is only rough, and the interpolation's noise can make it far too light.", "Coordinates of k are in the reciprocal axes of the conventional cell.", "The remaining notes are on the crystal's structure and ground state.", "r²SCAN binds monovalent Cu in halides too weakly against divalent Cu and the metal, by 0.3 to 0.5 eV for each Cu atom in our tests against measurement. So it makes the real CuCl, CuBr and CuI unstable, and halides with less Cu too stable.", "Without a U, the gap in r²SCAN+rVV10 of a compound with moments on an open d shell can be several times too narrow.", "r²SCAN+rVV10 can choose the wrong magnetic order, or give one to a crystal that really has none."], "caution": "Some of these results are doubtful; see the notes after them.", "values": {"electron_mass_mₑ": "over 50", "electron_masses_by_direction_mₑ": {"at 14° from b": "over 50", "at 14° from the normal to the bc plane": "over 50", "at 6° from the normal to the ab plane": "over 50"}, "electron_density_of_states_mass_mₑ": 14, "effective_density_of_conduction_states_at_300_K_per_cm3": 1.4e+21, "conduction_bottom_at": "zone-boundary point k = (0.5, 0, 0)", "distance_to_the_next_conduction_band_of_its_spin_eV": 1.78, "hole_mass_mₑ": 43, "hole_masses_by_direction_mₑ": {"at 6° from [1−10]": 20, "at 4° from [110]": 50, "normal to the ab plane": "over 50"}, "hole_density_of_states_mass_mₑ": 11, "effective_density_of_valence_states_at_300_K_per_cm3": 9.4e+20, "valence_top_at": "Γ", "distance_to_the_next_valence_band_of_its_spin_eV": 0.1}, "structure": {"cell": {"a": 8.043, "b": 9.334, "c": 12.69, "alpha": 98.11, "beta": 92.02, "gamma": 114.48}, "sites": [["N", "2i", 0.1723, 0.278, 0.3992], ["N", "2i", 0.2549, 0.7058, 0.1166], ["H", "2i", 0.0448, 0.0718, 0.2875], ["H", "2i", 0.1322, 0.3406, 0.3516], ["H", "2i", 0.1791, 0.976, 0.0047], ["H", "2i", 0.1328, 0.6627, 0.1495], ["H", "2i", 0.1386, 0.9109, 0.399], ["H", "2i", 0.154, 0.152, -0.0089], ["H", "2i", 0.1866, 0.4892, 0.018], ["H", "2i", 0.3017, 0.0412, 0.6752], ["H", "2i", 0.2704, 0.1476, 0.1093], ["H", "2i", 0.2907, 0.8973, 0.5637], ["H", "2i", 0.3024, 0.4812, 0.5131], ["H", "2i", 0.3717, 0.9524, 0.8651], ["H", "2i", 0.415, 0.3412, 0.6319], ["H", "2i", 0.3289, 0.9253, 0.2123], ["H", "2i", 0.4954, 0.0743, 0.6061], ["H", "2i", 0.4759, 0.5937, 0.9297], ["Cu", "2i", 0.1214, 0.5173, 0.7326], ["C", "2i", 0.1259, 0.1227, 0.3644], ["C", "2i", 0.1802, 0.0373, 0.4267], ["C", "2i", 0.2467, 0.1059, 0.0229], ["C", "2i", 0.2739, 0.3562, 0.4925], ["C", "2i", 0.2863, 0.1134, 0.5249], ["C", "2i", 0.2899, 0.6108, 0.0396], ["C", "2i", 0.3339, 0.2764, 0.5565], ["C", "2i", 0.3452, 0.0245, 0.5954], ["C", "2i", 0.3716, 0.8591, 0.1506], ["C", "2i", 0.422, 0.1707, 0.9737], ["C", "2i", 0.4651, 0.0764, 0.8933], ["C", "2i", 0.4512, 0.6705, 0.9933], ["Br", "2i", 0.0261, 0.7021, 0.8352], ["Br", "2i", 0.1426, 0.2945, 0.8012], ["Br", "2i", 0.1555, 0.6291, 0.3821], ["Br", "2i", 0.4271, 0.6879, 0.7155]], "relaxed_in": "r²SCAN+rVV10", "starting_structure": "a measured one from the Crystallography Open Database"}, "ground_state": {"method": "r²SCAN+rVV10", "program": "dft", "energy_above_hull_meV_per_atom": 140, "magnetic_order": "antiferromagnetic", "kind_of_order_is_decided_in_this_method": false}, "notes_on_the_results": {"notes": ["Electrons, whose edge lies at the zone-boundary point k = (0.5, 0, 0): 110 mₑ at 14° from b, 230 at 14° from the normal to the bc plane and 1100 at 6° from the normal to the ab plane, with a harmonic mean of 210. Their density-of-states mass, with all bands and valleys, is 14.3 mₑ. At the edge's own wavevector, the next band of its spin lies 1.83 eV higher. Among the states within 0.1 eV of the edge, that vertical distance falls to about 1.78 eV.", "Holes, whose edge lies at Γ: 20.3 mₑ at 6° from [1−10], 49.8 at 4° from [110] and 3100 normal to the ab plane, with a harmonic mean of 43.1. Their density-of-states mass, with all bands and valleys, is 11.2 mₑ. At the edge's own wavevector, the next band of its spin lies 0.15 eV lower. Among the states within 0.1 eV of the edge, that vertical distance falls to about 0.10 eV.", "The gap of these bands, 0.86 eV, is well under HSE06's, 2.27, but HSE06 can overstate the gaps of such compounds, so either may be the nearer.", "The remaining notes are on the crystal's structure and ground state.", "Its volume ends 9% smaller than in the measured structure from which it began. The calculation leaves out thermal and zero-point expansion.", "The magnetic order is undecided, since the lowest states are too close to rank with confidence."], "on_the_method": {"known_error": "We have no test on magnets or on crystals of molecules or on bands as narrow as its electrons' and holes', whose masses depend strongly on the functional, and whose real carriers often hop as small polarons."}}, "run_times": {"this_property": ["r²SCAN+rVV10 single point with band energies, 4 runs (70 atoms, 60 k-points, spin-polarised): from 4.3 min (bands at 38 k-points) to 14 min (bands at 320 k-points) on 16 vCPUs (Intel Xeon), summing to 36 min.", "BoltzTraP2, band interpolation and Boltzmann transport (70 atoms, 14 bands, 38 irreducible k-points): 3 s on 4 vCPUs (Intel Xeon).", "Together these used 9.5 vCPU-hours."]}}